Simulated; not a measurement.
{"formula": "Zr2TiC2", "space_group": "C2/m", "property": "orbital make-up of the electronic states", "method": {"name": "r²SCAN, with Löwdin's projections of the states", "program": "our DFT code", "known_error": "In our tests on 61 crystals, our DFT code and VASP agreed within 0.05 eV on a centre and 1 point on a share nine times in ten, but another choice of orbitals often changes a share by 10 to 60% of itself, and typically moves a centre by 0.1 eV, or by 0.3 for an early metal's d and 0.7 for a metal's p."}, "notes": ["Our DFT code projects the states on free atoms' orbitals, made orthogonal by Löwdin's method, and our own script averages over energy, so counts and shares are approximate.", "A shell's centre is the mean energy of the middle 80% of its filled states, over all its element's atoms, and its marks are the means around their 10% and 90% points. Its count includes its share of the bonds, so a formally empty shell has one too.", "Energies are from the Fermi level, and states are counted down to −17 eV. A shell may have gaps between its marks, so its centre is a mean and needn't be a level. Weight in a distant band can pull a mark far out, and the centre too.", "Densities of states are of both spins, and are converged to about 5%, except beside narrow peaks and in dips. Those at the Fermi level are averaged over about 0.1 eV, so beside a steep edge they take in its tail.", "The rest of the states lies in shells that aren't named, such as most elements' outer s, or in no orbital, as between the atoms. Most metals' empty p shells aren't projected on, so their neighbours' counts and shares take in part of that weight."], "structure": {"cell": {"a": 10.416, "b": 4.702, "c": 6.445, "beta": 112.71}, "sites": [["Zr", "4i", 0.0168, 0, 0.2513], ["Zr", "4i", 0.3315, 0, 0.9128], ["Ti", "4i", 0.3479, 0, 0.4032], ["C", "4i", 0.1717, 0, 0.091], ["C", "4i", 0.4962, 0, 0.7347]], "relaxed_in": "r²SCAN", "starting_structure": "a calculated one from the Alexandria database"}, "values": {"filled_shells": {"Zr 4d": {"electrons_per_atom": 2.9, "centre_eV": null, "lower_mark_eV": null, "upper_mark_eV": -0.5}, "Ti 3d": {"electrons_per_atom": 2.7, "centre_eV": -1.9, "lower_mark_eV": -5.7, "upper_mark_eV": -0.3}, "C 2p": {"electrons_per_atom": 3.3, "centre_eV": -2.99, "lower_mark_eV": -4.4, "upper_mark_eV": -1.8}}, "states_at_the_fermi_level_per_eV_per_atom": 0.35, "mean_states_per_eV_per_atom_in_ranges_from_the_fermi_level": {"−1.5 to 0 eV": 0.53, "−0.3 to 0 eV": 0.42, "0 to 0.3 eV": 0.36, "0 to 1.5 eV": 0.46}, "shares_at_the_fermi_level_percent": {"Zr 4d": 46, "Ti 3d": 39, "C 2p": 10, "the rest": 5}, "states_at_the_fermi_level_per_eV_per_atom_of_its_element": {"Zr 4d": 0.4, "Ti 3d": 0.68, "C 2p": 0.083}}, "ground_state": {"method": "r²SCAN", "program": "our DFT code", "energy_above_hull_meV_per_atom": 65, "magnetic_order": "none"}, "notes_on_the_results": {"notes": ["Part of Zr 4d lies far down, among the s bands, which pull its lower mark down to −7.9 eV, and can pull its centre too, which comes out at −2.63 eV, so neither is given as a value.", "Within 1.5 eV of the Fermi level the density of states, per eV and atom and averaged over about 0.1 eV, is highest (0.72) at −0.65 eV. It stays above half of that from −1.28 to −0.08 eV. Within 1.5 eV of the Fermi level it is lowest (0.20) at the lower end of that range."]}, "run_times": {"this_property": ["Our DFT code, r²SCAN single point with density of states (10 atoms, 486 k-points, 2,816-point k-mesh for the density of states): 34 s on 16 vCPUs (AMD EPYC)."]}}